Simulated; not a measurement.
{"formula": "MnPd2Au6", "space_group": "C2/m", "property": "Mössbauer parameters", "of": {"nucleus": "197Au"}, "method": {"name": "r²SCAN", "program": "dft", "known_error": "Those of linear gold(I) were 11 to 38% too small, and those of square-planar gold(III) up to 1.9 mm/s off, most of all where the measured one is near zero. These runs use the DFT code's usual PAW data, as the ground state did."}, "notes": ["The hyperfine field rests on the calculated magnetic order, leaves out its orbital and dipolar parts, which can be as large, and isn't given as a value. It has hardly been tested at this nucleus, and may be several times off.", "Spin–orbit coupling is left out, which can move the gradients at and beside Au. In our tests it moved some heavy elements' by next to nothing, and Bi's in Bi₂Se₃ by over half.", "The gradients are those of the magnetic state, whose order, uneven filling of the orbitals or slight distortion can give a site a gradient or an asymmetry that the structure's symmetry forbids.", "The remaining notes are on the crystal's structure and ground state.", "r²SCAN can give a metal moments that are too large, or that the real one lacks, and can choose the wrong order."], "caution": "Some of these results are doubtful; see the notes after them.", "structure": {"cell": {"a": 12.251, "b": 3.989, "c": 6.46, "beta": 108.32}, "sites": [["Mn", "2a", 0, 0, 0], ["Pd", "4i", 0.4463, 0, 0.6725], ["Au", "4i", 0.1081, 0, 0.6679], ["Au", "4i", 0.2206, 0, 0.3331], ["Au", "4i", 0.3392, 0, 0.9982]], "relaxed_in": "r²SCAN", "starting_structure": "a calculated one from the Alexandria database"}, "values": {"sites": {"Au1": {"isomer_shift_mm_per_s": null, "quadrupole_splitting_mm_per_s": 0.4, "Vzz_1e21_V_per_m2": 3.53, "asymmetry": 0.69, "Vzz_axis": "along its bonds to Au and Mn", "contact_hyperfine_field_T": null}, "Au2": {"isomer_shift_mm_per_s": null, "quadrupole_splitting_mm_per_s": -0.35, "Vzz_1e21_V_per_m2": -3.11, "asymmetry": 0.65, "Vzz_axis": "along b", "contact_hyperfine_field_T": null}, "Au3": {"isomer_shift_mm_per_s": null, "quadrupole_splitting_mm_per_s": -0.85, "Vzz_1e21_V_per_m2": -7.9, "asymmetry": 0.24, "Vzz_axis": "at 89° to its shortest bond (to Mn)", "contact_hyperfine_field_T": null}}}, "ground_state": {"method": "r²SCAN", "program": "dft", "energy_above_hull_meV_per_atom": 7, "magnetic_order": "antiferromagnetic"}, "notes_on_the_results": {"notes": ["The parameters are for atoms at rest. Velocities are for the γ ray of 77.3 keV. The splitting has the sign of eQVzz, for the ground level's tabulated quadrupole moment Q of +547 mb (Stone, IAEA, INDC(NDS)-0833, 2021). A site's number counts its element's sites in the structure's order.", "At Au1 the isomer shift comes out as +0.25 mm/s.", "At Au1, a coarser mesh of k-points changes the quadrupole splitting by 0.02 mm/s.", "At Au1 the calculation gives a contact hyperfine field of size 17.3 T.", "At Au2 the isomer shift comes out as +0.17 mm/s.", "At Au2, a coarser mesh of k-points changes the quadrupole splitting by 0.03 mm/s.", "At Au2 the calculation gives a contact hyperfine field of size 14.6 T.", "At Au3 the isomer shift comes out as +0.84 mm/s.", "At Au3 the calculation gives a contact hyperfine field of size 54.3 T.", "By Löwdin's projections in the DFT code, Au1's d orbitals hold 9.75 electrons, and dxy + dx²−y² − (dxz + dyz)/2 − dz² is +0.01, with z along the axis of Vzz; Au2's d orbitals hold 9.75 electrons, and dxy + dx²−y² − (dxz + dyz)/2 − dz² is 0.00, with z along the axis of Vzz; Au3's d orbitals hold 9.76 electrons, and dxy + dx²−y² − (dxz + dyz)/2 − dz² is 0.00, with z along the axis of Vzz. These counts move charge from anions to cations, so they compare only between sites with like neighbours, and to about 0.03 electron. A positive imbalance makes Vzz more positive, but uneven p orbitals, which aren't counted, often outweigh it.", "The isomer shift is against a source in Pt, from the density at the nucleus by a straight line that is fitted to the measured shifts of 12 sites. It misses those by nearly a fifth of their range, so the shift isn't given as a value."]}, "run_times": {"this_property": ["r²SCAN single point with electric field gradients (18 atoms, 735 k-points, spin-polarised): 3.9 min on 16 vCPUs (Intel Xeon).", "r²SCAN single point with electric field gradients on a coarser k-mesh as a check (18 atoms, 320 k-points, spin-polarised): 2.5 min on 16 vCPUs (Intel Xeon).", "r²SCAN single point (18 atoms, 320 k-points, spin-polarised): 85 s on 16 vCPUs (Intel Xeon).", "Together these used 2.1 vCPU-hours."]}}